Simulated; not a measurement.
{"formula": "Si2Se", "space_group": "Cmcm", "property": "Bader charges", "method": {"name": "r²SCAN+rVV10, with Bader's analysis of the density", "program": "our DFT code", "known_error": "In our tests on over 100 crystals, our DFT code's and VASP's mean charges of an element differed by 0.01 e in the median, and by about 0.3 e at most, in perchlorates, where our DFT code's match a calculation with all the electrons."}, "notes": ["Sites are numbered by element in the order of the structure's list, and are given only where an element's atoms differ by 0.05 e or more.", "A Bader charge is not an oxidation state: in a salt it's usually smaller, and in an alloy it also counts how the atoms share the space.", "Our own script averages the atoms' charges, and gives any maximum of the density on a bond between two like atoms of a non-metal or metalloid to those atoms.", "Electrons between the atoms, as in an electride, count as an atom's unless the density has a maximum there."], "caution": "The crystal's structure or ground state is in some doubt; see the notes after the results.", "structure": {"cell": {"a": 3.909, "b": 19.45, "c": 3.606}, "sites": [["Si", "4c", 0, 0.0371, 0.25], ["Si", "4c", 0, 0.6048, 0.25], ["Se", "4c", 0, 0.3201, 0.25]], "relaxed_in": "r²SCAN+rVV10", "starting_structure": "a calculated one from the Alexandria database"}, "values": {"mean_charges_e": {"Si": 0.53, "Se": -1.05}, "charges_of_unlike_sites_e": {"Si1": 0.06, "Si2": 1.0}, "mean_basin_volumes_Å3": {"Si": 17.1, "Se": 34.3}}, "ground_state": {"method": "r²SCAN+rVV10", "program": "our DFT code", "energy_above_hull_meV_per_atom": 53, "magnetic_order": "none"}, "notes_on_the_results": {"notes": ["The remaining notes are on the crystal's structure and ground state.", "The ground state's bands, in r²SCAN+rVV10, touch or overlap only slightly, and that functional can close a real gap."]}, "run_times": {"this_property": ["Our DFT code, r²SCAN+rVV10 single point with Bader charges (6 atoms, 640 k-points): 17 s on 4 vCPUs (AMD EPYC)."]}}